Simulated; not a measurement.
{"material": "amorphous TiO₂ on Ga₂AsSb", "family": "amorphous insulators on silicon, germanium and other cubic channels", "design": {"channel": "Ga2AsSb", "host": "Ti", "guest": null, "share": 0.4, "nitrogen": 0}, "what": "one periodic stack of amorphous TiO₂ and Ga₂AsSb(001), with two interfaces", "formula": "Ga48Ti48As20O108Sb20", "method": "A stack is periodic, with two abrupt interfaces on Ga₂AsSb(001), and has no native oxide, interlayer, hydrogen or fixed charge. Both of the channel's faces end in Ga. The insulator has just enough extra anions to take the electrons of the faces' cut bonds. The channel is an unstrained, ordered cell of eight atoms, and not a random alloy. The insulator was melted and quenched between the faces by the learned potential PET-MAD, with every mass set to 25 u, under restraints that keep the channel whole, its back bonds free of anions, the anions apart and the film unpolarised. Then r²SCAN relaxed it for up to about eight steps at one k-point, with the channel's inner planes held, and lined up the two sides by the potentials at their atoms. The insulator's edges are medians over 6 cells of the glass alone, which PET-MAD quenched and r²SCAN relaxed. They are from PBE0 with 1/ε∞ of exact exchange, in one snapshot of PET-MAD's zero-point and 300 K vibrations. The channel's edges are HSE06's at r²SCAN's lattice, with the valence edge raised as spin–orbit coupling raises r²SCAN's. The code is our DFT code, but for the channel's lattice and spin–orbit shift and the glass's ε∞, which are VASP's.", "check_against_measurements": {"summary": "This method failed its check, against internal photoemission from one group on 12 channels and photoemission from seven groups on silicon. Between channels, a change in the insulator's conduction edge over the channel's valence edge was 0.68 eV off (root mean square), where 0.5 was allowed and predicting no change gives 0.70. A change of insulator was 0.69 eV off for electrons, against 0.64, and 0.87 for holes, against 0.92. Without silica, both were about twice as far off as predicting no change. Against internal photoemission, the conduction edges of insulators other than silica lay 0.5 eV too low on silicon, on average, and 0.5 eV too high on germanium. Barriers for holes were 0.7 eV too high on average, and Al₂O₃'s and HfO₂'s on silicon 0.9 to 2.3 eV too high. Nine of the alloy channels weren't compared, SiGe among them. The channel's gap, which the barrier for electrons subtracts, is unchecked, as are the density, the permittivity and the bonds.", "properties": {}}, "caveats": ["The potential feels no long-range field, and it sets where the ions near the interface end up, and so the interface's dipole. Melting eight pairs again in r²SCAN moved their mean barriers by up to 0.7 eV, and the standard errors leave that out.", "A stack has a gap if r²SCAN gives it over 0.3 eV at its one k-point. The others are averaged in, and the mean is unsound if they are the majority.", "By our own rule, a cell is partly crystallised if its cations' strongest Bragg peak is over half a perfect crystal's. Glassy ones have 0.15 to 0.4 of it, and some lie between.", "The hybrid's gaps of these glasses can miss those of real films by about 2 eV either way. Silica's is 9.9 eV against a measured 8.9 (Afanas'ev and Stesmans, 2000)."], "this_stack": {"electron_barrier_ev": 1.051, "hole_barrier_ev": 3.205, "r2scan_gap_at_one_k_point_ev": 1.13}, "mean_of_all_stacks": {"electron_barrier_ev": 0.909, "hole_barrier_ev": 3.347, "percent_with_a_gap": 100.0}, "partly_crystallised": false, "strongest_bragg_peak_of_the_cations": 0.163, "mean_atom_of_the_channel_faces": {"bonds_to_insulator_anions": 2.062, "bonds_to_insulator_cations": 0.188, "bonds_along_the_face": 0.0, "share_with_under_four_bonds": 0.0}, "largest_force_left_ev_angstrom": 0.044, "quench_ps": 14.1, "structure_from_learned_potential": {"lattice_angstrom": [[11.814, 0.0, 0.0], [0.0, 11.814, 0.0], [0.0, 0.0, 32.973]], "sites_fractional": [["Ga", 0.9875, 0.9662, 0.4445], ["Ga", 0.2563, 0.2791, 0.4444], ["Ga", 0.0235, 0.5066, 0.441], ["Ga", 0.1999, 0.7431, 0.4454], ["Ga", 0.5354, 0.0251, 0.4497], ["Ga", 0.7231, 0.246, 0.4452], ["Ga", 0.4602, 0.4713, 0.4579], ["Ga", 0.7747, 0.778, 0.4421], ["As", 0.1334, 0.3815, 0.3976], ["Sb", 0.3723, 0.1208, 0.4069], ["As", 0.1171, 0.8742, 0.3961], ["Sb", 0.3744, 0.6347, 0.4112], ["As", 0.6015, 0.3728, 0.405], ["Sb", 0.8771, 0.1287, 0.4056], ["As", 0.6354, 0.8904, 0.4023], ["Sb", 0.864, 0.6125, 0.4009], ["Ga", 0.0107, 0.2493, 0.3586], ["Ga", 0.2396, 0.0006, 0.3578], ["Ga", 0.0002, 0.7401, 0.3571], ["Ga", 0.2513, 0.5116, 0.3582], ["Ga", 0.5013, 0.2439, 0.3587], ["Ga", 0.7471, 0.0103, 0.3572], ["Ga", 0.5133, 0.7549, 0.3614], ["Ga", 0.7268, 0.4923, 0.3587], ["As", 0.125, 0.125, 0.3135], ["Sb", 0.375, 0.375, 0.3135], ["As", 0.125, 0.625, 0.3135], ["Sb", 0.375, 0.875, 0.3135], ["As", 0.625, 0.125, 0.3135], ["Sb", 0.875, 0.375, 0.3135], ["As", 0.625, 0.625, 0.3135], ["Sb", 0.875, 0.875, 0.3135], ["Ga", 0.0087, 0.0, 0.2687], ["Ga", 0.2413, 0.25, 0.2687], ["Ga", 0.0087, 0.5, 0.2687], ["Ga", 0.2413, 0.75, 0.2687], ["Ga", 0.5087, 0.0, 0.2687], ["Ga", 0.7413, 0.25, 0.2687], ["Ga", 0.5087, 0.5, 0.2687], ["Ga", 0.7413, 0.75, 0.2687], ["As", 0.125, 0.375, 0.2239], ["Sb", 0.375, 0.125, 0.2239], ["As", 0.125, 0.875, 0.2239], ["Sb", 0.375, 0.625, 0.2239], ["As", 0.625, 0.375, 0.2239], ["Sb", 0.875, 0.125, 0.2239], ["As", 0.625, 0.875, 0.2239], ["Sb", 0.875, 0.625, 0.2239], ["Ga", 0.0087, 0.25, 0.1791], ["Ga", 0.2413, 0.0, 0.1791], ["Ga", 0.0087, 0.75, 0.1791], ["Ga", 0.2413, 0.5, 0.1791], ["Ga", 0.5087, 0.25, 0.1791], ["Ga", 0.7413, 0.0, 0.1791], ["Ga", 0.5087, 0.75, 0.1791], ["Ga", 0.7413, 0.5, 0.1791], ["As", 0.125, 0.125, 0.1344], ["Sb", 0.375, 0.375, 0.1344], ["As", 0.125, 0.625, 0.1344], ["Sb", 0.375, 0.875, 0.1344], ["As", 0.625, 0.125, 0.1344], ["Sb", 0.875, 0.375, 0.1344], ["As", 0.625, 0.625, 0.1344], ["Sb", 0.875, 0.875, 0.1344], ["Ga", 0.0202, 0.9911, 0.0874], ["Ga", 0.2368, 0.2536, 0.0877], ["Ga", 0.9975, 0.5106, 0.0885], ["Ga", 0.2427, 0.7463, 0.0902], ["Ga", 0.5096, 0.0002, 0.0895], ["Ga", 0.7466, 0.2476, 0.0885], ["Ga", 0.5091, 0.4974, 0.0887], ["Ga", 0.7422, 0.7465, 0.0898], ["As", 0.1163, 0.3894, 0.044], ["Sb", 0.3727, 0.1271, 0.0422], ["As", 0.1447, 0.8704, 0.0415], ["Sb", 0.3764, 0.6285, 0.0444], ["As", 0.6301, 0.3748, 0.0451], ["Sb", 0.8929, 0.1263, 0.0419], ["As", 0.6429, 0.8865, 0.0513], ["Sb", 0.8713, 0.6309, 0.0382], ["Ga", 0.9994, 0.277, 0.996], ["Ga", 0.3031, 0.9605, 0.9953], ["Ga", 0.0304, 0.748, 0.9952], ["Ga", 0.2124, 0.5368, 0.0022], ["Ga", 0.5366, 0.2253, 0.0027], ["Ga", 0.7558, 0.0496, 0.9882], ["Ga", 0.5271, 0.7636, 0.0102], ["Ga", 0.6964, 0.5334, 0.9964], ["O", 0.5033, 0.0049, 0.5045], ["O", 0.3413, 0.3816, 0.4783], ["O", 0.545, 0.267, 0.7412], ["Ti", 0.1083, 0.5088, 0.6825], ["O", 0.5952, 0.9252, 0.8969], ["O", 0.7689, 0.6395, 0.7913], ["O", 0.7478, 0.3767, 0.6483], ["Ti", 0.7993, 0.5386, 0.9064], ["Ti", 0.4244, 0.0374, 0.8295], ["O", 0.602, 0.8075, 0.6459], ["O", 0.3462, 0.9532, 0.8651], ["Ti", 0.0915, 0.022, 0.6234], ["Ti", 0.1935, 0.5797, 0.7823], ["O", 0.5792, 0.2133, 0.6638], ["Ti", 0.6877, 0.9448, 0.854], ["O", 0.507, 0.8946, 0.743], ["O", 0.7261, 0.8535, 0.8052], ["O", 0.1818, 0.899, 0.6216], ["O", 0.7677, 0.1904, 0.6143], ["O", 0.1841, 0.1436, 0.639], ["O", 0.7259, 0.2915, 0.8096], ["O", 0.5626, 0.2872, 0.9523], ["Ti", 0.8561, 0.4325, 0.512], ["Ti", 0.4745, 0.2278, 0.9019], ["O", 0.1965, 0.2288, 0.5645], ["O", 0.1848, 0.2346, 0.4918], ["O", 0.0708, 0.5247, 0.8104], ["Ti", 0.7226, 0.3172, 0.5866], ["Ti", 0.3086, 0.2128, 0.6046], ["Ti", 0.6455, 0.6358, 0.5157], ["O", 0.6993, 0.4781, 0.7313], ["O", 0.1203, 0.961, 0.7876], ["O", 0.9338, 0.001, 0.7361], ["O", 0.4105, 0.0743, 0.6978], ["O", 0.1993, 0.7291, 0.7966], ["Ti", 0.4151, 0.9831, 0.5523], ["O", 0.8466, 0.373, 0.5639], ["O", 0.6157, 0.6887, 0.7269], ["O", 0.6196, 0.7178, 0.5604], ["O", 0.7624, 0.6171, 0.6663], ["O", 0.1698, 0.4636, 0.5465], ["O", 0.1351, 0.6478, 0.9732], ["O", 0.2586, 0.4889, 0.9488], ["O", 0.2894, 0.776, 0.926], ["O", 0.7711, 0.072, 0.8537], ["Ti", 0.4505, 0.2223, 0.6988], ["O", 0.1159, 0.3569, 0.6891], ["O", 0.4153, 0.8422, 0.5768], ["Ti", 0.6259, 0.8455, 0.592], ["O", 0.5991, 0.0767, 0.994], ["Ti", 0.8447, 0.2007, 0.841], ["O", 0.3323, 0.2793, 0.9133], ["O", 0.732, 0.8889, 0.7174], ["O", 0.0716, 0.7063, 0.6756], ["Ti", 0.3392, 0.7207, 0.6006], ["Ti", 0.2104, 0.3593, 0.9224], ["O", 0.7235, 0.9151, 0.96], ["Ti", 0.1019, 0.5824, 0.5782], ["Ti", 0.6387, 0.3874, 0.8477], ["O", 0.1465, 0.5202, 0.6303], ["Ti", 0.8866, 0.953, 0.6816], ["O", 0.8532, 0.8052, 0.6663], ["O", 0.235, 0.8984, 0.7165], ["O", 0.0538, 0.9411, 0.6803], ["O", 0.3552, 0.596, 0.8802], ["Ti", 0.2448, 0.9096, 0.9033], ["O", 0.4425, 0.1741, 0.8502], ["O", 0.784, 0.6701, 0.9339], ["O", 0.4694, 0.0907, 0.9278], ["O", 0.9866, 0.4241, 0.4851], ["O", 0.0559, 0.0498, 0.5694], ["O", 0.5849, 0.9887, 0.5713], ["Ti", 0.8197, 0.8174, 0.9318], ["O", 0.1834, 0.5598, 0.7278], ["O", 0.3754, 0.3461, 0.5663], ["O", 0.5244, 0.6455, 0.8098], ["Ti", 0.9709, 0.3174, 0.9078], ["O", 0.9552, 0.8262, 0.9546], ["O", 0.7963, 0.0394, 0.5342], ["Ti", 0.2109, 0.2407, 0.6911], ["O", 0.128, 0.6437, 0.8828], ["O", 0.1349, 0.1339, 0.7229], ["Ti", 0.7896, 0.4768, 0.6864], ["Ti", 0.9276, 0.6664, 0.6552], ["O", 0.6424, 0.225, 0.5494], ["O", 0.7483, 0.1413, 0.9416], ["O", 0.9451, 0.5197, 0.685], ["Ti", 0.3754, 0.9658, 0.7337], ["Ti", 0.6509, 0.086, 0.5298], ["Ti", 0.8372, 0.7393, 0.8265], ["O", 0.3081, 0.7401, 0.6544], ["O", 0.5951, 0.6438, 0.9856], ["O", 0.9106, 0.8363, 0.4649], ["Ti", 0.6908, 0.7605, 0.6869], ["O", 0.5201, 0.5227, 0.5091], ["O", 0.1146, 0.3949, 0.8808], ["O", 0.8941, 0.6226, 0.8601], ["Ti", 0.0967, 0.9957, 0.7349], ["O", 0.6051, 0.4318, 0.5852], ["Ti", 0.8893, 0.9597, 0.5695], ["Ti", 0.7201, 0.284, 0.9314], ["Ti", 0.0328, 0.5413, 0.8637], ["Ti", 0.1811, 0.817, 0.6698], ["O", 0.9615, 0.6331, 0.6064], ["Ti", 0.6326, 0.6002, 0.7734], ["O", 0.063, 0.0378, 0.4852], ["O", 0.8052, 0.0871, 0.6856], ["O", 0.4879, 0.4099, 0.8611], ["O", 0.9483, 0.4811, 0.9103], ["O", 0.9297, 0.9974, 0.6264], ["O", 0.4507, 0.8859, 0.9766], ["Ti", 0.6644, 0.338, 0.7598], ["O", 0.3505, 0.0361, 0.7803], ["O", 0.9654, 0.7887, 0.8061], ["O", 0.78, 0.5688, 0.5132], ["O", 0.1617, 0.8075, 0.4949], ["O", 0.6575, 0.7341, 0.4759], ["O", 0.122, 0.8837, 0.8711], ["O", 0.6915, 0.5195, 0.8672], ["O", 0.0789, 0.646, 0.4544], ["Ti", 0.5539, 0.9783, 0.948], ["O", 0.3206, 0.2716, 0.7263], ["O", 0.7657, 0.3425, 0.4844], ["O", 0.2055, 0.6937, 0.5767], ["O", 0.0173, 0.6258, 0.5329], ["O", 0.0991, 0.2816, 0.9494], ["Ti", 0.2479, 0.6343, 0.917], ["O", 0.2774, 0.0141, 0.5278], ["O", 0.9631, 0.8514, 0.5444], ["O", 0.6468, 0.1255, 0.4703], ["O", 0.7724, 0.873, 0.5904], ["O", 0.816, 0.3305, 0.8825], ["Ti", 0.4764, 0.4695, 0.5639], ["Ti", 0.8341, 0.1296, 0.7454], ["O", 0.7025, 0.0741, 0.7618], ["Ti", 0.433, 0.5403, 0.8366], ["O", 0.8892, 0.2991, 0.9563], ["O", 0.2321, 0.9949, 0.948], ["O", 0.7301, 0.4534, 0.9483], ["O", 0.3208, 0.5123, 0.801], ["O", 0.9067, 0.1774, 0.7906], ["Ti", 0.7275, 0.217, 0.6661], ["Ti", 0.0223, 0.7548, 0.5046], ["O", 0.4169, 0.59, 0.5895], ["O", 0.3944, 0.0988, 0.5899], ["O", 0.9755, 0.2014, 0.8716], ["O", 0.6268, 0.2605, 0.8837], ["Ti", 0.246, 0.3462, 0.5303], ["O", 0.5663, 0.9815, 0.8172], ["O", 0.8049, 0.8375, 0.8751], ["Ti", 0.1484, 0.0951, 0.5238], ["Ti", 0.1081, 0.8379, 0.8188], ["Ti", 0.6475, 0.9285, 0.7638], ["O", 0.3494, 0.276, 0.6533], ["O", 0.7826, 0.2746, 0.7222], ["O", 0.5916, 0.4475, 0.7941]]}, "structure_after_r2scan": {"lattice_angstrom": [[11.814, 0.0, 0.0], [0.0, 11.814, 0.0], [0.0, 0.0, 32.973]], "sites_fractional": [["Ga", 0.99, 0.9646, 0.4438], ["Ga", 0.2616, 0.2805, 0.4438], ["Ga", 0.024, 0.5056, 0.4412], ["Ga", 0.2033, 0.7419, 0.4437], ["Ga", 0.539, 0.0221, 0.4489], ["Ga", 0.7244, 0.2443, 0.4446], ["Ga", 0.468, 0.4688, 0.4588], ["Ga", 0.778, 0.7783, 0.4421], ["As", 0.1357, 0.3819, 0.398], ["Sb", 0.3739, 0.1191, 0.4074], ["As", 0.1178, 0.8721, 0.3952], ["Sb", 0.3786, 0.6325, 0.4123], ["As", 0.602, 0.371, 0.4052], ["Sb", 0.8796, 0.1283, 0.4062], ["As", 0.6384, 0.8893, 0.4022], ["Sb", 0.8643, 0.6113, 0.4015], ["Ga", 0.0118, 0.2495, 0.3585], ["Ga", 0.2403, 0.0008, 0.3575], ["Ga", 0.9993, 0.7386, 0.3566], ["Ga", 0.2532, 0.5124, 0.3582], ["Ga", 0.5005, 0.2423, 0.3582], ["Ga", 0.749, 0.0114, 0.357], ["Ga", 0.5139, 0.7537, 0.3613], ["Ga", 0.7271, 0.4921, 0.3586], ["As", 0.125, 0.125, 0.3135], ["Sb", 0.375, 0.375, 0.3135], ["As", 0.125, 0.625, 0.3135], ["Sb", 0.375, 0.875, 0.3135], ["As", 0.625, 0.125, 0.3135], ["Sb", 0.875, 0.375, 0.3135], ["As", 0.625, 0.625, 0.3135], ["Sb", 0.875, 0.875, 0.3135], ["Ga", 0.0087, 0.0, 0.2687], ["Ga", 0.2413, 0.25, 0.2687], ["Ga", 0.0087, 0.5, 0.2687], ["Ga", 0.2413, 0.75, 0.2687], ["Ga", 0.5087, 0.0, 0.2687], ["Ga", 0.7413, 0.25, 0.2687], ["Ga", 0.5087, 0.5, 0.2687], ["Ga", 0.7413, 0.75, 0.2687], ["As", 0.125, 0.375, 0.2239], ["Sb", 0.375, 0.125, 0.2239], ["As", 0.125, 0.875, 0.2239], ["Sb", 0.375, 0.625, 0.2239], ["As", 0.625, 0.375, 0.2239], ["Sb", 0.875, 0.125, 0.2239], ["As", 0.625, 0.875, 0.2239], ["Sb", 0.875, 0.625, 0.2239], ["Ga", 0.0087, 0.25, 0.1791], ["Ga", 0.2413, 0.0, 0.1791], ["Ga", 0.0087, 0.75, 0.1791], ["Ga", 0.2413, 0.5, 0.1791], ["Ga", 0.5087, 0.25, 0.1791], ["Ga", 0.7413, 0.0, 0.1791], ["Ga", 0.5087, 0.75, 0.1791], ["Ga", 0.7413, 0.5, 0.1791], ["As", 0.125, 0.125, 0.1344], ["Sb", 0.375, 0.375, 0.1344], ["As", 0.125, 0.625, 0.1344], ["Sb", 0.375, 0.875, 0.1344], ["As", 0.625, 0.125, 0.1344], ["Sb", 0.875, 0.375, 0.1344], ["As", 0.625, 0.625, 0.1344], ["Sb", 0.875, 0.875, 0.1344], ["Ga", 0.0212, 0.9909, 0.0882], ["Ga", 0.2376, 0.2513, 0.0884], ["Ga", 0.9986, 0.5096, 0.0892], ["Ga", 0.2434, 0.7451, 0.0906], ["Ga", 0.5096, 0.0001, 0.0899], ["Ga", 0.7474, 0.247, 0.0892], ["Ga", 0.5096, 0.4967, 0.0894], ["Ga", 0.7442, 0.7455, 0.0902], ["As", 0.1179, 0.3871, 0.0454], ["Sb", 0.3704, 0.1237, 0.0427], ["As", 0.1439, 0.8699, 0.0421], ["Sb", 0.3766, 0.6262, 0.0449], ["As", 0.6302, 0.3732, 0.0457], ["Sb", 0.8928, 0.1245, 0.0429], ["As", 0.6446, 0.8863, 0.0521], ["Sb", 0.8719, 0.6275, 0.0387], ["Ga", 0.9993, 0.2762, 0.9983], ["Ga", 0.2983, 0.9588, 0.9957], ["Ga", 0.0295, 0.7456, 0.9976], ["Ga", 0.2135, 0.5317, 0.0045], ["Ga", 0.5351, 0.223, 0.0051], ["Ga", 0.7541, 0.046, 0.9908], ["Ga", 0.5281, 0.7599, 0.0126], ["Ga", 0.6979, 0.5299, 0.9982], ["O", 0.5126, 0.9971, 0.504], ["O", 0.349, 0.3787, 0.4791], ["O", 0.5658, 0.2589, 0.7404], ["Ti", 0.1219, 0.5059, 0.682], ["O", 0.5919, 0.9121, 0.9008], ["O", 0.7649, 0.6389, 0.7916], ["O", 0.768, 0.3652, 0.6492], ["Ti", 0.7957, 0.5364, 0.9076], ["Ti", 0.4213, 0.0363, 0.8315], ["O", 0.6145, 0.8072, 0.647], ["O", 0.3415, 0.95, 0.8664], ["Ti", 0.111, 0.0218, 0.6206], ["Ti", 0.1847, 0.5832, 0.7837], ["O", 0.5926, 0.2136, 0.661], ["Ti", 0.6835, 0.9387, 0.8588], ["O", 0.5005, 0.8806, 0.7474], ["O", 0.7157, 0.844, 0.8116], ["O", 0.1992, 0.8978, 0.6184], ["O", 0.785, 0.1796, 0.6148], ["O", 0.2016, 0.1407, 0.638], ["O", 0.7318, 0.2877, 0.8119], ["O", 0.5595, 0.2819, 0.9539], ["Ti", 0.8595, 0.4255, 0.5119], ["Ti", 0.4733, 0.2207, 0.9059], ["O", 0.2129, 0.2213, 0.5639], ["O", 0.1909, 0.2336, 0.4914], ["O", 0.0633, 0.5253, 0.8115], ["Ti", 0.7344, 0.3058, 0.5873], ["Ti", 0.3284, 0.2081, 0.6027], ["Ti", 0.6561, 0.6336, 0.5169], ["O", 0.7347, 0.4638, 0.7314], ["O", 0.1219, 0.9599, 0.7857], ["O", 0.9481, 0.9983, 0.7312], ["O", 0.4301, 0.0718, 0.6994], ["O", 0.1927, 0.7311, 0.7996], ["Ti", 0.4254, 0.9744, 0.5511], ["O", 0.8562, 0.3614, 0.5635], ["O", 0.6078, 0.6573, 0.7224], ["O", 0.6377, 0.7137, 0.5629], ["O", 0.7755, 0.6161, 0.6654], ["O", 0.1802, 0.4573, 0.5484], ["O", 0.1353, 0.6443, 0.9759], ["O", 0.2554, 0.4862, 0.9504], ["O", 0.2735, 0.7821, 0.9293], ["O", 0.765, 0.0686, 0.8595], ["Ti", 0.4691, 0.2195, 0.6984], ["O", 0.1328, 0.3533, 0.6872], ["O", 0.4251, 0.8331, 0.5749], ["Ti", 0.6457, 0.8436, 0.5932], ["O", 0.5972, 0.0738, 0.9958], ["Ti", 0.8451, 0.1903, 0.8439], ["O", 0.3334, 0.2786, 0.9156], ["O", 0.7227, 0.8532, 0.7278], ["O", 0.084, 0.7145, 0.675], ["Ti", 0.3534, 0.7124, 0.5993], ["Ti", 0.2092, 0.3578, 0.9238], ["O", 0.7254, 0.913, 0.9616], ["Ti", 0.1135, 0.5812, 0.5771], ["Ti", 0.6302, 0.3871, 0.8461], ["O", 0.162, 0.5256, 0.6309], ["Ti", 0.9054, 0.9542, 0.6754], ["O", 0.8615, 0.808, 0.6702], ["O", 0.2462, 0.8973, 0.7158], ["O", 0.074, 0.9481, 0.6763], ["O", 0.3496, 0.6039, 0.885], ["Ti", 0.2353, 0.9139, 0.9041], ["O", 0.4418, 0.1709, 0.853], ["O", 0.7827, 0.6662, 0.936], ["O", 0.4682, 0.0824, 0.9301], ["O", 0.9905, 0.4218, 0.4858], ["O", 0.067, 0.0497, 0.5669], ["O", 0.5971, 0.9797, 0.57], ["Ti", 0.8212, 0.8141, 0.9338], ["O", 0.184, 0.5628, 0.729], ["O", 0.3897, 0.3388, 0.5653], ["O", 0.5229, 0.6403, 0.8093], ["Ti", 0.9694, 0.3127, 0.9096], ["O", 0.957, 0.8223, 0.9558], ["O", 0.8071, 0.0353, 0.5312], ["Ti", 0.2308, 0.2394, 0.6894], ["O", 0.1208, 0.6425, 0.8859], ["O", 0.1586, 0.1322, 0.7227], ["Ti", 0.8068, 0.4752, 0.684], ["Ti", 0.9406, 0.6706, 0.6557], ["O", 0.652, 0.2146, 0.5507], ["O", 0.7466, 0.1419, 0.9446], ["O", 0.9609, 0.5216, 0.6838], ["Ti", 0.3822, 0.9664, 0.7354], ["Ti", 0.6598, 0.0786, 0.5283], ["Ti", 0.8336, 0.7358, 0.8281], ["O", 0.3211, 0.7369, 0.6529], ["O", 0.597, 0.6406, 0.9881], ["O", 0.914, 0.8354, 0.4652], ["Ti", 0.6917, 0.7474, 0.689], ["O", 0.5325, 0.518, 0.5104], ["O", 0.1117, 0.3936, 0.8825], ["O", 0.8902, 0.6201, 0.8619], ["Ti", 0.1113, 0.9956, 0.7324], ["O", 0.6186, 0.4225, 0.5867], ["Ti", 0.9036, 0.9622, 0.5668], ["Ti", 0.7188, 0.283, 0.9327], ["Ti", 0.0296, 0.5384, 0.8652], ["Ti", 0.1973, 0.8185, 0.6674], ["O", 0.9746, 0.6374, 0.6071], ["Ti", 0.6303, 0.593, 0.773], ["O", 0.0737, 0.0333, 0.4836], ["O", 0.7941, 0.0603, 0.6847], ["O", 0.48, 0.4209, 0.855], ["O", 0.9428, 0.4761, 0.911], ["O", 0.9469, 0.0041, 0.6236], ["O", 0.4463, 0.8835, 0.979], ["Ti", 0.6864, 0.3294, 0.7597], ["O", 0.3531, 0.0396, 0.7811], ["O", 0.9585, 0.7912, 0.8065], ["O", 0.7898, 0.5653, 0.5148], ["O", 0.1665, 0.807, 0.4937], ["O", 0.665, 0.7327, 0.4777], ["O", 0.1127, 0.8883, 0.8713], ["O", 0.6905, 0.5121, 0.8672], ["O", 0.0819, 0.6452, 0.4545], ["Ti", 0.5522, 0.9715, 0.9516], ["O", 0.3398, 0.276, 0.7244], ["O", 0.7645, 0.3399, 0.4849], ["O", 0.221, 0.689, 0.5744], ["O", 0.0298, 0.625, 0.5334], ["O", 0.0994, 0.2804, 0.9513], ["Ti", 0.2373, 0.6381, 0.9214], ["O", 0.2891, 0.0095, 0.5266], ["O", 0.9736, 0.8497, 0.5438], ["O", 0.6493, 0.123, 0.47], ["O", 0.7907, 0.8765, 0.5925], ["O", 0.8164, 0.3181, 0.8854], ["Ti", 0.4915, 0.4611, 0.5641], ["Ti", 0.8372, 0.1078, 0.7469], ["O", 0.7028, 0.0572, 0.7636], ["Ti", 0.4201, 0.5538, 0.8392], ["O", 0.8893, 0.2985, 0.9585], ["O", 0.228, 0.0008, 0.9485], ["O", 0.7276, 0.4503, 0.9492], ["O", 0.3084, 0.5176, 0.8043], ["O", 0.9027, 0.153, 0.7935], ["Ti", 0.7401, 0.2034, 0.6662], ["Ti", 0.0296, 0.7523, 0.5027], ["O", 0.4318, 0.5807, 0.5902], ["O", 0.4099, 0.0902, 0.5897], ["O", 0.9769, 0.1948, 0.8735], ["O", 0.6182, 0.2699, 0.8849], ["Ti", 0.2559, 0.3409, 0.5301], ["O", 0.5626, 0.9779, 0.8218], ["O", 0.8074, 0.8348, 0.8777], ["Ti", 0.1599, 0.0917, 0.5214], ["Ti", 0.1009, 0.8424, 0.819], ["Ti", 0.6416, 0.9162, 0.7686], ["O", 0.3669, 0.2698, 0.652], ["O", 0.7978, 0.2491, 0.7234], ["O", 0.6041, 0.4407, 0.7895]]}, "definitions": "The barrier for holes is the channel's valence edge less the insulator's, and that for electrons is the insulator's conduction edge less the channel's. By our own rule, the glass's valence edge passes over one filled level for every 20 anions, which in oxides usually puts it 0.2 to 0.7 eV under the highest, and with nitrogen can put it further. Its conduction edge passes over up to as many empty levels that are spread over fewer than ten atoms.", "run_times": ["r²SCAN and HSE06 on the channel's crystal in our DFT code (8 atoms): 91 s on 16 vCPUs (AMD EPYC).", "melt, quench and vibrations of the glass with PET-MAD, 6 runs (105 atoms): 1,273 to 3,228 s each on 4 vCPUs (AMD EPYC, Intel Xeon).", "r²SCAN relaxation of the glass in our DFT code, 6 runs (105 atoms): 143 to 1,404 s each on 16 vCPUs (AMD EPYC, Intel Xeon).", "levels of the glass in our DFT code, once with HSE06 and twice with dielectric-dependent PBE0, 6 runs (105 atoms): 282 to 732 s each on 16 vCPUs (AMD EPYC).", "melt and quench of the insulator on the channel with PET-MAD, 10 runs (244 atoms): 607 to 1,477 s each on 16 vCPUs (AMD EPYC, Intel Xeon).", "r²SCAN relaxation of the stack in our DFT code, 10 runs (244 atoms): 222 to 754 s each on 16 vCPUs (AMD EPYC, Intel Xeon)."]}